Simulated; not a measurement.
{"material": "amorphous Ta₀.₉Al₀.₁O₂.₄ on SiGe", "family": "amorphous insulators on silicon, germanium and other cubic channels", "design": {"channel": "SiGe", "host": "Ta", "guest": "Al", "share": 0.1, "nitrogen": 0}, "what": "one periodic stack of amorphous Ta₀.₉Al₀.₁O₂.₄ and SiGe(001), with two interfaces", "formula": "Al3Ta31Ge44O98Si44", "method": "A stack is periodic, with two abrupt interfaces on SiGe(001), and has no native oxide, interlayer, hydrogen or fixed charge. The insulator has just enough extra anions to take the electrons of the faces' cut bonds. The channel is an unstrained, ordered cell of eight atoms, and not a random alloy. The insulator was melted and quenched between the faces by the learned potential PET-MAD, with every mass set to 25 u, under restraints that keep the channel whole, its back bonds free of anions, the anions apart and the film unpolarised. Then r²SCAN relaxed it for up to about eight steps at one k-point, with the channel's inner planes held, and lined up the two sides by the potentials at their atoms. The insulator's edges are medians over 6 cells of the glass alone, which PET-MAD quenched and r²SCAN relaxed. They are from PBE0 with 1/ε∞ of exact exchange, in one snapshot of PET-MAD's zero-point and 300 K vibrations. The channel's edges are HSE06's at r²SCAN's lattice, with the valence edge raised as spin–orbit coupling raises r²SCAN's. The code is our DFT code, but for the channel's lattice and spin–orbit shift and the glass's ε∞, which are VASP's.", "check_against_measurements": {"summary": "This method failed its check, against internal photoemission from one group on 12 channels and photoemission from seven groups on silicon. Between channels, a change in the insulator's conduction edge over the channel's valence edge was 0.68 eV off (root mean square), where 0.5 was allowed and predicting no change gives 0.70. A change of insulator was 0.69 eV off for electrons, against 0.64, and 0.87 for holes, against 0.92. Without silica, both were about twice as far off as predicting no change. Against internal photoemission, the conduction edges of insulators other than silica lay 0.5 eV too low on silicon, on average, and 0.5 eV too high on germanium. Barriers for holes were 0.7 eV too high on average, and Al₂O₃'s and HfO₂'s on silicon 0.9 to 2.3 eV too high. Nine of the alloy channels weren't compared, SiGe among them. The channel's gap, which the barrier for electrons subtracts, is unchecked, as are the density, the permittivity and the bonds.", "properties": {}}, "caveats": ["The potential feels no long-range field, and it sets where the ions near the interface end up, and so the interface's dipole. Melting eight pairs again in r²SCAN moved their mean barriers by up to 0.7 eV, and the standard errors leave that out.", "A stack has a gap if r²SCAN gives it over 0.3 eV at its one k-point. The others are averaged in, and the mean is unsound if they are the majority.", "By our own rule, a cell is partly crystallised if its cations' strongest Bragg peak is over half a perfect crystal's. Glassy ones have 0.15 to 0.4 of it, and some lie between.", "The hybrid's gaps of these glasses can miss those of real films by about 2 eV either way. Silica's is 9.9 eV against a measured 8.9 (Afanas'ev and Stesmans, 2000)."], "this_stack": {"electron_barrier_ev": 1.217, "hole_barrier_ev": 3.651, "r2scan_gap_at_one_k_point_ev": 1.173}, "mean_of_all_stacks": {"electron_barrier_ev": 0.949, "hole_barrier_ev": 3.917, "percent_with_a_gap": 90.0}, "partly_crystallised": false, "strongest_bragg_peak_of_the_cations": 0.327, "mean_atom_of_the_channel_faces": {"bonds_to_insulator_anions": 2.125, "bonds_to_insulator_cations": 0.0, "bonds_along_the_face": 0.0, "share_with_under_four_bonds": 0.0}, "largest_force_left_ev_angstrom": 0.481, "quench_ps": 13.8, "structure_from_learned_potential": {"lattice_angstrom": [[11.106, 0.0, 0.0], [0.0, 11.106, 0.0], [0.0, 0.0, 32.794]], "sites_fractional": [["Si", 0.9787, 0.9852, 0.4234], ["Ge", 0.2673, 0.2851, 0.4177], ["Si", 0.0105, 0.508, 0.4255], ["Ge", 0.2279, 0.7231, 0.4198], ["Si", 0.5057, 0.0027, 0.4258], ["Ge", 0.7878, 0.2928, 0.421], ["Si", 0.4831, 0.476, 0.4174], ["Ge", 0.7688, 0.7772, 0.4275], ["Si", 0.1176, 0.3861, 0.3778], ["Ge", 0.38, 0.1234, 0.3829], ["Si", 0.1202, 0.8793, 0.3826], ["Ge", 0.3839, 0.6261, 0.3789], ["Si", 0.6264, 0.3746, 0.3786], ["Ge", 0.8814, 0.1295, 0.3812], ["Si", 0.625, 0.8823, 0.3825], ["Ge", 0.8773, 0.6254, 0.3845], ["Si", 0.0058, 0.2494, 0.3382], ["Ge", 0.247, 0.0021, 0.3403], ["Si", 0.001, 0.7505, 0.3402], ["Ge", 0.2499, 0.5045, 0.3372], ["Si", 0.5043, 0.2459, 0.3389], ["Ge", 0.7488, 0.0052, 0.3393], ["Si", 0.5084, 0.7541, 0.3395], ["Ge", 0.7482, 0.5064, 0.3392], ["Si", 0.1223, 0.125, 0.2963], ["Ge", 0.3778, 0.375, 0.2963], ["Si", 0.1223, 0.625, 0.2963], ["Ge", 0.3778, 0.875, 0.2963], ["Si", 0.6223, 0.125, 0.2963], ["Ge", 0.8778, 0.375, 0.2963], ["Si", 0.6223, 0.625, 0.2963], ["Ge", 0.8778, 0.875, 0.2963], ["Si", 0.0027, 0.0, 0.254], ["Ge", 0.2472, 0.25, 0.254], ["Si", 0.0027, 0.5, 0.254], ["Ge", 0.2472, 0.75, 0.254], ["Si", 0.5027, 0.0, 0.254], ["Ge", 0.7472, 0.25, 0.254], ["Si", 0.5027, 0.5, 0.254], ["Ge", 0.7472, 0.75, 0.254], ["Si", 0.1223, 0.375, 0.2117], ["Ge", 0.3778, 0.125, 0.2117], ["Si", 0.1223, 0.875, 0.2117], ["Ge", 0.3778, 0.625, 0.2117], ["Si", 0.6223, 0.375, 0.2117], ["Ge", 0.8778, 0.125, 0.2117], ["Si", 0.6223, 0.875, 0.2117], ["Ge", 0.8778, 0.625, 0.2117], ["Si", 0.0027, 0.25, 0.1693], ["Ge", 0.2472, 0.0, 0.1693], ["Si", 0.0027, 0.75, 0.1693], ["Ge", 0.2472, 0.5, 0.1693], ["Si", 0.5027, 0.25, 0.1693], ["Ge", 0.7472, 0.0, 0.1693], ["Si", 0.5027, 0.75, 0.1693], ["Ge", 0.7472, 0.5, 0.1693], ["Si", 0.1223, 0.125, 0.127], ["Ge", 0.3778, 0.375, 0.127], ["Si", 0.1223, 0.625, 0.127], ["Ge", 0.3778, 0.875, 0.127], ["Si", 0.6223, 0.125, 0.127], ["Ge", 0.8778, 0.375, 0.127], ["Si", 0.6223, 0.625, 0.127], ["Ge", 0.8778, 0.875, 0.127], ["Si", 0.0036, 0.0001, 0.0876], ["Ge", 0.2436, 0.2499, 0.084], ["Si", 0.0037, 0.4987, 0.0816], ["Ge", 0.2445, 0.7508, 0.084], ["Si", 0.509, 0.9947, 0.0825], ["Ge", 0.7489, 0.2482, 0.0846], ["Si", 0.5002, 0.5052, 0.0887], ["Ge", 0.7489, 0.7479, 0.0812], ["Si", 0.1233, 0.3737, 0.0373], ["Ge", 0.3717, 0.1147, 0.0447], ["Si", 0.0972, 0.8623, 0.0454], ["Ge", 0.3905, 0.6311, 0.0451], ["Si", 0.611, 0.3758, 0.0491], ["Ge", 0.8966, 0.1331, 0.0449], ["Si", 0.6283, 0.8739, 0.0349], ["Ge", 0.8791, 0.6198, 0.0369], ["Si", 0.0367, 0.2163, 0.9951], ["Ge", 0.2251, 0.9923, 0.0068], ["Si", 0.9745, 0.7562, 0.9884], ["Ge", 0.2833, 0.487, 0.0026], ["Si", 0.4699, 0.2711, 0.0098], ["Ge", 0.7863, 0.0032, 0.9992], ["Si", 0.5273, 0.7168, 0.9948], ["Ge", 0.7203, 0.4943, 0.0001], ["O", 0.9111, 0.387, 0.4363], ["Ta", 0.0542, 0.0956, 0.7115], ["O", 0.0214, 0.5374, 0.4761], ["O", 0.1155, 0.4844, 0.7252], ["O", 0.5594, 0.2053, 0.9779], ["O", 0.7378, 0.642, 0.6317], ["O", 0.6974, 0.6846, 0.5532], ["Ta", 0.2677, 0.7437, 0.9464], ["O", 0.124, 0.6058, 0.4146], ["O", 0.7032, 0.6365, 0.8019], ["O", 0.3063, 0.2868, 0.7352], ["O", 0.583, 0.0884, 0.9096], ["O", 0.8242, 0.3498, 0.7696], ["O", 0.5334, 0.1024, 0.5376], ["O", 0.7322, 0.1498, 0.6424], ["O", 0.2338, 0.4092, 0.6207], ["O", 0.975, 0.237, 0.9519], ["Ta", 0.9169, 0.463, 0.5136], ["O", 0.4358, 0.2279, 0.8003], ["Ta", 0.5963, 0.1159, 0.6823], ["O", 0.0019, 0.5654, 0.6416], ["Ta", 0.4888, 0.0031, 0.583], ["Ta", 0.0752, 0.1871, 0.4973], ["O", 0.8231, 0.4655, 0.8498], ["O", 0.7204, 0.7582, 0.481], ["O", 0.2766, 0.5726, 0.957], ["O", 0.7632, 0.9936, 0.5051], ["Al", 0.9327, 0.1465, 0.9099], ["O", 0.8321, 0.7632, 0.8606], ["Ta", 0.3995, 0.4116, 0.6425], ["O", 0.9698, 0.3102, 0.6157], ["O", 0.1701, 0.3922, 0.7915], ["O", 0.5928, 0.4856, 0.5421], ["O", 0.6568, 0.9219, 0.5748], ["Ta", 0.2772, 0.4481, 0.7421], ["Ta", 0.0681, 0.4441, 0.6091], ["O", 0.5947, 0.4992, 0.7491], ["O", 0.7393, 0.2169, 0.5518], ["Ta", 0.6828, 0.5203, 0.5915], ["O", 0.694, 0.0042, 0.7081], ["O", 0.9078, 0.0799, 0.5909], ["O", 0.9539, 0.2932, 0.5125], ["Ta", 0.4001, 0.8402, 0.8156], ["O", 0.8079, 0.2379, 0.8892], ["O", 0.0653, 0.481, 0.5552], ["O", 0.2376, 0.8054, 0.8141], ["Ta", 0.5805, 0.9377, 0.8908], ["O", 0.3803, 0.365, 0.9871], ["O", 0.2682, 0.9119, 0.9623], ["Ta", 0.8448, 0.9604, 0.8281], ["O", 0.7407, 0.2535, 0.471], ["O", 0.0275, 0.649, 0.8422], ["O", 0.942, 0.9914, 0.731], ["O", 0.469, 0.2691, 0.6511], ["Ta", 0.1537, 0.2572, 0.8389], ["O", 0.7252, 0.3766, 0.6162], ["Al", 0.2241, 0.0233, 0.5606], ["O", 0.2568, 0.9625, 0.513], ["O", 0.341, 0.0797, 0.5892], ["Ta", 0.351, 0.1298, 0.7616], ["O", 0.8464, 0.1239, 0.815], ["Ta", 0.365, 0.8356, 0.5011], ["O", 0.2074, 0.0607, 0.7292], ["Ta", 0.668, 0.2377, 0.9354], ["O", 0.303, 0.3115, 0.8619], ["O", 0.6717, 0.9502, 0.845], ["O", 0.473, 0.7567, 0.7688], ["Ta", 0.6729, 0.1325, 0.5045], ["O", 0.9028, 0.8521, 0.5642], ["O", 0.8981, 0.6941, 0.948], ["Ta", 0.4755, 0.323, 0.8473], ["O", 0.6212, 0.6119, 0.9815], ["O", 0.8859, 0.8833, 0.4386], ["O", 0.5596, 0.539, 0.4532], ["O", 0.9902, 0.3199, 0.8186], ["Ta", 0.8654, 0.6618, 0.6664], ["O", 0.4656, 0.1107, 0.7192], ["Ta", 0.8157, 0.2252, 0.6027], ["O", 0.0149, 0.2562, 0.7279], ["O", 0.8991, 0.8939, 0.9757], ["O", 0.3634, 0.4867, 0.6917], ["O", 0.4937, 0.7106, 0.8416], ["O", 0.9454, 0.8037, 0.6431], ["O", 0.8417, 0.4983, 0.5649], ["O", 0.531, 0.0204, 0.6391], ["O", 0.1131, 0.7309, 0.9741], ["Ta", 0.9867, 0.9412, 0.6114], ["O", 0.8162, 0.7631, 0.708], ["Al", 0.8035, 0.9083, 0.7296], ["O", 0.6864, 0.8465, 0.9251], ["O", 0.7778, 0.5222, 0.4896], ["Ta", 0.7558, 0.8445, 0.5396], ["O", 0.1324, 0.1463, 0.5469], ["O", 0.6471, 0.2883, 0.825], ["O", 0.4858, 0.7084, 0.5062], ["Ta", 0.5275, 0.6134, 0.7947], ["O", 0.4333, 0.9062, 0.4544], ["O", 0.2522, 0.7385, 0.474], ["O", 0.062, 0.1757, 0.8777], ["O", 0.8216, 0.5082, 0.6973], ["O", 0.7742, 0.1064, 0.9565], ["O", 0.8744, 0.9992, 0.8919], ["Ta", 0.6222, 0.6056, 0.5022], ["Ta", 0.8082, 0.2874, 0.8328], ["O", 0.1342, 0.9236, 0.5886], ["O", 0.7252, 0.3833, 0.9592], ["Ta", 0.8535, 0.6104, 0.8258], ["Ta", 0.8603, 0.8276, 0.9146], ["O", 0.205, 0.1435, 0.804], ["O", 0.3683, 0.5461, 0.775], ["O", 0.2431, 0.7438, 0.891], ["O", 0.3821, 0.385, 0.4358], ["O", 0.0339, 0.8391, 0.903], ["O", 0.0227, 0.0583, 0.4649], ["O", 0.4183, 0.8662, 0.5594], ["O", 0.935, 0.5514, 0.7782], ["O", 0.1399, 0.1162, 0.9871], ["O", 0.7932, 0.8837, 0.7817], ["O", 0.0422, 0.049, 0.6569], ["Ta", 0.1054, 0.7893, 0.854], ["Ta", 0.7196, 0.4113, 0.729], ["O", 0.5164, 0.5073, 0.6182], ["O", 0.4442, 0.7562, 0.9562], ["O", 0.0096, 0.9069, 0.8253], ["O", 0.6578, 0.2759, 0.7049], ["O", 0.1978, 0.2543, 0.4673], ["O", 0.5529, 0.3103, 0.8987], ["O", 0.4249, 0.9183, 0.8686], ["Ta", 0.0122, 0.4012, 0.7642], ["O", 0.5801, 0.091, 0.4552], ["O", 0.4988, 0.4787, 0.8341], ["O", 0.4077, 0.9872, 0.7872]]}, "structure_after_r2scan": {"lattice_angstrom": [[11.106, 0.0, 0.0], [0.0, 11.106, 0.0], [0.0, 0.0, 32.794]], "sites_fractional": [["Si", 0.9835, 0.9768, 0.4234], ["Ge", 0.2687, 0.2796, 0.4171], ["Si", 0.01, 0.5084, 0.4242], ["Ge", 0.2248, 0.7248, 0.42], ["Si", 0.5138, 0.0129, 0.4237], ["Ge", 0.7696, 0.2798, 0.4182], ["Si", 0.4723, 0.4812, 0.4162], ["Ge", 0.768, 0.7792, 0.4247], ["Si", 0.117, 0.3811, 0.3795], ["Ge", 0.3809, 0.125, 0.3817], ["Si", 0.1203, 0.8762, 0.3813], ["Ge", 0.3764, 0.6294, 0.3777], ["Si", 0.6189, 0.3788, 0.3786], ["Ge", 0.8825, 0.1236, 0.3825], ["Si", 0.6236, 0.8819, 0.3817], ["Ge", 0.8764, 0.6276, 0.384], ["Si", 0.0042, 0.2482, 0.3385], ["Ge", 0.2479, 0.0005, 0.3396], ["Si", 0.0004, 0.7496, 0.3392], ["Ge", 0.2456, 0.5017, 0.3372], ["Si", 0.5036, 0.2478, 0.3378], ["Ge", 0.7494, 0.0038, 0.3388], ["Si", 0.5057, 0.7534, 0.3386], ["Ge", 0.7487, 0.5057, 0.339], ["Si", 0.1223, 0.125, 0.2963], ["Ge", 0.3778, 0.375, 0.2963], ["Si", 0.1223, 0.625, 0.2963], ["Ge", 0.3778, 0.875, 0.2963], ["Si", 0.6223, 0.125, 0.2963], ["Ge", 0.8778, 0.375, 0.2963], ["Si", 0.6223, 0.625, 0.2963], ["Ge", 0.8778, 0.875, 0.2963], ["Si", 0.0027, 0.0, 0.254], ["Ge", 0.2472, 0.25, 0.254], ["Si", 0.0027, 0.5, 0.254], ["Ge", 0.2472, 0.75, 0.254], ["Si", 0.5027, 0.0, 0.254], ["Ge", 0.7472, 0.25, 0.254], ["Si", 0.5027, 0.5, 0.254], ["Ge", 0.7472, 0.75, 0.254], ["Si", 0.1223, 0.375, 0.2117], ["Ge", 0.3778, 0.125, 0.2117], ["Si", 0.1223, 0.875, 0.2117], ["Ge", 0.3778, 0.625, 0.2117], ["Si", 0.6223, 0.375, 0.2117], ["Ge", 0.8778, 0.125, 0.2117], ["Si", 0.6223, 0.875, 0.2117], ["Ge", 0.8778, 0.625, 0.2117], ["Si", 0.0027, 0.25, 0.1693], ["Ge", 0.2472, 0.0, 0.1693], ["Si", 0.0027, 0.75, 0.1693], ["Ge", 0.2472, 0.5, 0.1693], ["Si", 0.5027, 0.25, 0.1693], ["Ge", 0.7472, 0.0, 0.1693], ["Si", 0.5027, 0.75, 0.1693], ["Ge", 0.7472, 0.5, 0.1693], ["Si", 0.1223, 0.125, 0.127], ["Ge", 0.3778, 0.375, 0.127], ["Si", 0.1223, 0.625, 0.127], ["Ge", 0.3778, 0.875, 0.127], ["Si", 0.6223, 0.125, 0.127], ["Ge", 0.8778, 0.375, 0.127], ["Si", 0.6223, 0.625, 0.127], ["Ge", 0.8778, 0.875, 0.127], ["Si", 0.0004, 0.0023, 0.0876], ["Ge", 0.2454, 0.2484, 0.0833], ["Si", 0.0033, 0.4981, 0.082], ["Ge", 0.2424, 0.7522, 0.0848], ["Si", 0.5087, 0.995, 0.0828], ["Ge", 0.7483, 0.2481, 0.0849], ["Si", 0.5006, 0.5026, 0.0888], ["Ge", 0.7491, 0.7471, 0.0819], ["Si", 0.1188, 0.3707, 0.0371], ["Ge", 0.3774, 0.1156, 0.0429], ["Si", 0.0959, 0.8651, 0.0458], ["Ge", 0.385, 0.6275, 0.0465], ["Si", 0.6088, 0.3709, 0.0484], ["Ge", 0.8887, 0.1301, 0.0435], ["Si", 0.626, 0.8699, 0.0357], ["Ge", 0.8794, 0.6207, 0.0376], ["Si", 0.0333, 0.2095, 0.996], ["Ge", 0.2264, 0.9929, 0.0086], ["Si", 0.9747, 0.7617, 0.9915], ["Ge", 0.2767, 0.4861, 0.0041], ["Si", 0.47, 0.2731, 0.0062], ["Ge", 0.7788, 0.9989, 0.9983], ["Si", 0.5254, 0.7104, 0.9984], ["Ge", 0.7218, 0.4936, 0.0036], ["O", 0.8896, 0.3844, 0.43], ["Ta", 0.0748, 0.083, 0.7096], ["O", 0.9966, 0.5095, 0.4755], ["O", 0.1405, 0.4625, 0.7229], ["O", 0.5492, 0.2231, 0.9682], ["O", 0.7671, 0.6204, 0.6256], ["O", 0.7197, 0.6695, 0.5495], ["Ta", 0.2674, 0.7429, 0.9486], ["O", 0.1287, 0.6012, 0.424], ["O", 0.7171, 0.6156, 0.8044], ["O", 0.3539, 0.2746, 0.7441], ["O", 0.5749, 0.1264, 0.891], ["O", 0.8458, 0.3423, 0.7682], ["O", 0.5425, 0.089, 0.5362], ["O", 0.748, 0.1405, 0.6391], ["O", 0.2634, 0.3807, 0.6209], ["O", 0.9688, 0.2174, 0.9523], ["Ta", 0.8704, 0.4113, 0.4944], ["O", 0.467, 0.1605, 0.8074], ["Ta", 0.6223, 0.0969, 0.6815], ["O", 0.0321, 0.5555, 0.646], ["Ta", 0.4983, 0.9951, 0.5844], ["Ta", 0.1035, 0.1588, 0.4982], ["O", 0.8445, 0.4503, 0.8487], ["O", 0.7204, 0.7593, 0.4785], ["O", 0.269, 0.5716, 0.9584], ["O", 0.7674, 0.9903, 0.5036], ["Al", 0.9565, 0.1422, 0.9058], ["O", 0.8457, 0.7603, 0.8591], ["Ta", 0.4276, 0.3873, 0.6403], ["O", 0.9828, 0.3031, 0.6163], ["O", 0.193, 0.3827, 0.7907], ["O", 0.5872, 0.4908, 0.5387], ["O", 0.6569, 0.9024, 0.5709], ["Ta", 0.304, 0.4314, 0.7405], ["Ta", 0.097, 0.4293, 0.6127], ["O", 0.616, 0.483, 0.7456], ["O", 0.7514, 0.2086, 0.5497], ["Ta", 0.6972, 0.5077, 0.5852], ["O", 0.7268, 0.9865, 0.7053], ["O", 0.9222, 0.0743, 0.5881], ["O", 0.9741, 0.2617, 0.5022], ["Ta", 0.4118, 0.8025, 0.8146], ["O", 0.8279, 0.2299, 0.8872], ["O", 0.0965, 0.484, 0.5637], ["O", 0.2496, 0.7638, 0.8137], ["Ta", 0.6014, 0.9626, 0.8838], ["O", 0.3734, 0.3663, 0.9875], ["O", 0.2689, 0.9103, 0.9644], ["Ta", 0.8731, 0.9473, 0.8255], ["O", 0.7446, 0.2731, 0.4744], ["O", 0.0402, 0.6295, 0.8473], ["O", 0.9729, 0.9719, 0.7313], ["O", 0.4995, 0.2468, 0.6507], ["Ta", 0.1815, 0.2486, 0.8366], ["O", 0.7419, 0.3697, 0.6147], ["Al", 0.2428, 0.0316, 0.5639], ["O", 0.2633, 0.989, 0.5123], ["O", 0.3618, 0.0898, 0.5921], ["Ta", 0.377, 0.1018, 0.7624], ["O", 0.8827, 0.1114, 0.8133], ["Ta", 0.3683, 0.853, 0.5006], ["O", 0.232, 0.0593, 0.7248], ["Ta", 0.6812, 0.2491, 0.9336], ["O", 0.3333, 0.2873, 0.8605], ["O", 0.6986, 0.9622, 0.84], ["O", 0.5097, 0.7392, 0.7711], ["Ta", 0.6777, 0.1272, 0.5041], ["O", 0.9119, 0.8511, 0.5601], ["O", 0.8964, 0.6982, 0.9496], ["Ta", 0.5075, 0.2833, 0.848], ["O", 0.6224, 0.6091, 0.9839], ["O", 0.8862, 0.8791, 0.4384], ["O", 0.526, 0.5566, 0.454], ["O", 0.0138, 0.3094, 0.8165], ["Ta", 0.8904, 0.6471, 0.6622], ["O", 0.498, 0.0876, 0.7215], ["Ta", 0.8322, 0.222, 0.6005], ["O", 0.0329, 0.242, 0.728], ["O", 0.8992, 0.8974, 0.9754], ["O", 0.3901, 0.4598, 0.6897], ["O", 0.4821, 0.6581, 0.8408], ["O", 0.9572, 0.7954, 0.6382], ["O", 0.8289, 0.4481, 0.5492], ["O", 0.5482, 0.9996, 0.6401], ["O", 0.1105, 0.731, 0.975], ["Ta", 0.0002, 0.9351, 0.6076], ["O", 0.8458, 0.7446, 0.7058], ["Al", 0.8348, 0.8892, 0.7276], ["O", 0.6948, 0.8653, 0.919], ["O", 0.7508, 0.5217, 0.4774], ["Ta", 0.7644, 0.8348, 0.536], ["O", 0.1457, 0.1525, 0.5524], ["O", 0.6745, 0.2601, 0.8209], ["O", 0.4957, 0.7366, 0.509], ["Ta", 0.5463, 0.5832, 0.7938], ["O", 0.4411, 0.9274, 0.4559], ["O", 0.259, 0.7561, 0.4736], ["O", 0.0874, 0.1758, 0.8771], ["O", 0.8407, 0.4927, 0.6942], ["O", 0.7458, 0.0933, 0.9545], ["O", 0.8977, 0.9956, 0.8903], ["Ta", 0.6148, 0.6112, 0.499], ["Ta", 0.8336, 0.2733, 0.8306], ["O", 0.152, 0.9223, 0.5878], ["O", 0.7435, 0.3803, 0.9625], ["Ta", 0.8732, 0.5962, 0.8256], ["Ta", 0.8704, 0.8256, 0.9137], ["O", 0.2254, 0.1311, 0.8024], ["O", 0.3821, 0.5466, 0.7695], ["O", 0.2597, 0.7482, 0.8921], ["O", 0.3774, 0.3853, 0.4347], ["O", 0.0439, 0.8255, 0.9033], ["O", 0.0424, 0.0329, 0.4649], ["O", 0.4024, 0.8745, 0.5623], ["O", 0.9569, 0.5414, 0.7786], ["O", 0.1434, 0.1174, 0.9883], ["O", 0.8206, 0.867, 0.78], ["O", 0.0517, 0.0387, 0.6553], ["Ta", 0.1215, 0.7711, 0.8553], ["Ta", 0.7417, 0.3952, 0.7259], ["O", 0.5389, 0.4891, 0.6151], ["O", 0.4406, 0.7488, 0.9604], ["O", 0.0371, 0.8929, 0.8251], ["O", 0.6836, 0.254, 0.7048], ["O", 0.2177, 0.2361, 0.4673], ["O", 0.5943, 0.3444, 0.895], ["O", 0.4619, 0.8952, 0.8621], ["Ta", 0.0341, 0.3891, 0.7626], ["O", 0.5996, 0.1016, 0.4508], ["O", 0.5096, 0.4263, 0.8209], ["O", 0.3914, 0.9432, 0.7817]]}, "definitions": "The barrier for holes is the channel's valence edge less the insulator's, and that for electrons is the insulator's conduction edge less the channel's. By our own rule, the glass's valence edge passes over one filled level for every 20 anions, which in oxides usually puts it 0.2 to 0.7 eV under the highest, and with nitrogen can put it further. Its conduction edge passes over up to as many empty levels that are spread over fewer than ten atoms.", "run_times": ["r²SCAN and HSE06 on the channel's crystal in our DFT code (8 atoms): 40 s on 16 vCPUs (AMD EPYC).", "melt, quench and vibrations of the glass with PET-MAD, 6 runs (102 atoms): 797 to 1,451 s each on 4 vCPUs (AMD EPYC, Intel Xeon).", "r²SCAN relaxation of the glass in our DFT code, 6 runs (102 atoms): 92 to 294 s each on 16 vCPUs (AMD EPYC).", "levels of the glass in our DFT code, once with HSE06 and twice with dielectric-dependent PBE0, 6 runs (102 atoms): 207 to 438 s each on 16 vCPUs (AMD EPYC, Intel Xeon).", "melt and quench of the insulator on the channel with PET-MAD, 10 runs (220 atoms): 564 to 1,310 s each on 16 vCPUs (AMD EPYC, Intel Xeon).", "r²SCAN relaxation of the stack in our DFT code, 10 runs (220 atoms): 150 to 591 s each on 16 vCPUs (AMD EPYC, Intel Xeon)."]}